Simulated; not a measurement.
{"formula": "La3Co3Sn", "space_group": "P6_3/m", "property": "altermagnetism and spin splitting", "method": {"name": "r²SCAN", "program": "dft", "known_error": "Its classing of a given order agreed with a second analysis for all 137 antiferromagnets in our tests, so it is as sure as the calculated order and structure."}, "notes": ["The values leave out spin–orbit coupling.", "The remaining notes are on the crystal's structure and ground state.", "r²SCAN puts the magnetic metals Cr, Fe and Co too low in energy beside many of their compounds, so one that has been made can seem unstable, most of all where that element is among its competing phases.", "r²SCAN can give a metal moments that are too large, or that the real one lacks, and can choose the wrong order."], "caution": "The crystal's structure or ground state is in some doubt; see the notes after the results.", "structure": {"cell": {"a": 10.222, "c": 3.844}, "sites": [["La", "6h", 0.3784, 0.0605, 0.25], ["Co", "6h", 0.0179, 0.8708, 0.25], ["Sn", "2c", "1/3", "2/3", 0.25]], "relaxed_in": "r²SCAN", "starting_structure": "a calculated one from the Alexandria database"}, "values": {"is_altermagnet": false, "largest_spin_moment_within_a_sphere_μB": 1.61}, "ground_state": {"method": "r²SCAN", "program": "dft", "energy_above_hull_meV_per_atom": 146, "magnetic_order": "antiferromagnetic", "kind_of_order_is_decided_in_this_method": false}, "notes_on_the_results": {"notes": ["In the calculated order, spins are parallel out to 6.43 Å, and opposed in 2/3 of the Co–Co pairs at 7.65 Å and in none at 7.69 Å. The real crystal's pattern can be another.", "It isn't an altermagnet, since a translation takes one spin's atoms to the other's, which makes the two spins' bands the same at every k-point. None of the orders that were searched is one.", "The remaining notes are on the crystal's structure and ground state.", "The magnetic order is undecided, since the lowest states are too close to rank with confidence.", "In its magnetic order, a distortion strains the crystal by up to 0.2% and shifts atoms by up to 0.04 Å, which is averaged out in the structure that is given."]}}